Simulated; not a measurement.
{"formula": "La3Al2Si2", "space_group": "Immm", "property": "magnetic moments under pressure", "method": {"name": "r²SCAN, from cells of slightly less and more volume with the shape and atoms relaxed, at 0 K", "program": "dft", "known_error": "In our tests of r²SCAN on three strongly magnetic metals, the net moment's fall with pressure was within 12% of the measured one in two of them, but three times too small in YFe₂, and in 29 crystals whose d ln m/d ln V was 1 or more, another meta-GGA found no magnetic order in half, and typically differed by a factor of two in the rest."}, "notes": ["The remaining notes are on the crystal's structure and ground state.", "r²SCAN can give a metal moments that are too large, or that the real one lacks, and can choose the wrong order."], "caution": "The crystal's structure or ground state is in some doubt; see the notes after the results.", "structure": {"cell": {"a": 4.149, "b": 4.534, "c": 19.208}, "sites": [["La", "2a", 0, 0, 0], ["La", "4j", 0.5, 0, 0.1878], ["Al", "4i", 0, 0, 0.4334], ["Si", "4j", 0.5, 0, 0.3606]], "relaxed_in": "r²SCAN", "starting_structure": "a guess, made by putting other elements into another crystal's structure, and relaxing or resizing it with learned potentials"}, "values": {"log_moment_slope_with_log_volume": 0.24, "hydrostatic_bulk_modulus_GPa": 67.5}, "ground_state": {"method": "r²SCAN", "program": "dft", "energy_above_hull_meV_per_atom": 0, "magnetic_order": "antiferromagnetic"}, "notes_on_the_results": {"notes": ["With 2% less and more volume (steps of 0.02 in ln V), and the shape and atoms relaxed, in the same magnetic order, the pressure changes by +1.40 and −1.30 GPa, which is a bulk modulus of 67.5 GPa. Each 1% of volume changes a by 0.26%, b by 0.43% and c by 0.31%.", "The integral of the spin density's size, which is 0.18 μB per atom, changes by −0.55% when squeezed and by +0.42% when stretched, so d ln m/d ln V is 0.24.", "The remaining notes are on the crystal's structure and ground state.", "Learned potentials relaxed some other structures of this formula and put them higher, and DFT didn't calculate them, so one may still be lower."]}, "run_times": {"this_property": ["r²SCAN relaxation in a fixed cell, 6 runs (14 atoms, 252 k-points, spin-polarised): from 37 s (3 steps) to 62 s (4 steps) on 16 vCPUs (AMD EPYC), summing to 4.9 min."]}}